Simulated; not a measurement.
{"formula": "NiNbO4", "space_group": "I4_1md", "property": "magnetic ground state among collinear orders", "method": {"name": "r²SCAN+U (U = 2.4 eV on Ni)", "program": "dft", "known_error": "On oxides and halides with a U in our tests, it told rightly whether a magnet has a net moment or is an antiferromagnet in 158 of 184, missed measured ordered moments by 0.3 μB on average, and gave an order to 10 of 11 that really have none. Its competing phases and elements may have used one too. Put on one zero, their energies agreed within 0.13 meV per atom in nine of ten, but about one magnetic run in fifty ended in another state."}, "notes": ["The moments are spins alone, and a site's is that within a sphere whose radius is about 0.4 of its atom's shortest bond.", "A label such as O1 counts that element's sites, in the structure's order.", "In our tests on oxides, the gap in r²SCAN with a U missed measured ones by 0.5 eV on average, and was about as often too wide as too narrow."], "caution": "Some of these results are doubtful; see the notes after them.", "values": {"magnetic_order": "ferromagnetic", "kind_of_order_is_decided_in_this_method": true, "net_moment_μB_per_formula_unit": 1.0, "magnetisation_T": 0.18, "site_moments_μB": {"Ni": 1.13, "Nb": 0.03, "O1": -0.09}, "list_of_orders": [{"order": "parallel spins", "energy_meV_per_magnetic_atom": 0}, {"order": "spins opposed in 1/4 of the Ni–Ni pairs at 3.62 Å and none at 6.62 Å", "energy_meV_per_magnetic_atom": 33}, {"order": "spins opposed in 1/4 of the Ni–Ni pairs at 3.62 Å and half at 6.62 Å", "energy_meV_per_magnetic_atom": 34}, {"order": "spins opposed in half of the Ni–Ni pairs at 3.62 Å and none at 6.62 Å", "energy_meV_per_magnetic_atom": 64}, {"order": "spins opposed in all of the Ni–Ni pairs at 3.62 Å and none at 6.62 Å", "energy_meV_per_magnetic_atom": 125}]}, "structure": {"cell": {"a": 6.622, "c": 5.869}, "sites": [["Ni", "4a", 0, 0, 0], ["Nb", "4a", 0, 0, 0.4952], ["O", "8b", 0, 0.1899, 0.2461], ["O", "8b", 0, 0.1967, 0.7572]], "relaxed_in": "r²SCAN+U (U = 2.4 eV on Ni)", "starting_structure": "a calculated one from the Alexandria database"}, "ground_state": {"method": "r²SCAN+U", "program": "dft", "energy_above_hull_meV_per_atom": 110}, "notes_on_the_results": {"notes": ["By their coarse meshes of k-points, the list's energies can be several meV off.", "Another structure of this formula, one built by analogy with a form of FeNbO₄, in space group C2/m, lies 5 meV per atom below the crystal.", "This is the lowest state found from eight collinear starts. The list's distances and energies, per Ni, are from rougher runs with fewer k-points, on the structure relaxed from parallel spins. With the two compared states relaxed and with the full k-points, the best other state lies 30 meV per Ni higher. The list leaves out further states, from +65 up.", "The electrons with a U may settle in several states, and this is the lowest that a search found in this cell."]}}